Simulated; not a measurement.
{"formula": "Y3Zr3NbN8", "space_group": "R-3m", "property": "plasma frequency and Fermi velocity", "method": {"name": "r²SCAN", "program": "The DFT code and BoltzTraP2 26.3.1", "known_error": "In our tests on 28 metals, its plasma frequencies missed the measured ones by 13% in the median and were mostly too high, most of all in the magnets Fe and FeSn, at 1.7 and 2.6 times the measured."}, "notes": ["BoltzTraP2 interpolated the bands from 781 irreducible k-points. The sums over the Fermi surface are at 300 K, without spin–orbit coupling. The plasma frequency is Drude's, unscreened. All electrons are taken to have one mean free path λ, which isn't calculated. Correlations that make electrons heavier are left out."], "structure": {"cell": {"a": 6.517, "c": 16.539}, "sites": [["Y", "9d", 0.5, 0, 0.5], ["Zr", "9e", 0.5, 0, 0], ["Nb", "3a", 0, 0, 0], ["N", "6c", 0, 0, 0.2558], ["N", "18h", 0.1577, 0.8423, 0.0715]], "relaxed_in": "r²SCAN", "starting_structure": "a calculated one from the Alexandria database"}, "values": {"plasma_frequency_eV": 4.32, "rms_fermi_velocity_1e5_m_per_s": 7.61, "resistivity_times_mean_free_path_1e-16_ohm_m2": 20.0, "lowest_plasma_frequency_eV": 4.29, "highest_plasma_frequency_eV": 4.4, "resistivity_times_mean_free_path_along_best_axis_1e-16_ohm_m2": 19.0, "resistivity_times_mean_free_path_along_worst_axis_1e-16_ohm_m2": 20.6}, "ground_state": {"method": "r²SCAN", "program": "dft", "energy_above_hull_meV_per_atom": 54, "magnetic_order": "none"}, "notes_on_the_results": {"notes": ["The plasma frequency is 4.29 eV in the ab plane and 4.40 along c, with a root mean square of 4.32. On their own k-mesh, these sums have 0.17 states per eV and atom at the Fermi level.", "The resistivity times λ is 20.6 × 10⁻¹⁶ Ω m² in the ab plane and 19.0 along c, with a harmonic mean of 20.0."]}, "run_times": {"this_property": ["r²SCAN single point with band energies, 7 runs (15 atoms, 6×6×6 k-mesh): from 9 s (bands at 111 k-points) to 23 s (bands at 781 k-points) on 16 vCPUs, summing to 1.7 min.", "BoltzTraP2, band interpolation and Boltzmann transport, 4 runs (15 atoms, 3 bands): from 5 s (288 irreducible k-points) to 8 s (781 irreducible k-points) on 4 vCPUs (AMD EPYC), summing to 25 s.", "Together these used 29 vCPU-minutes."]}}